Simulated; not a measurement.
{"material": "amorphous SiO₂/largely crystalline HfO₂ with an oxide layer of 50% B and 50% In", "family": "dipole layers between amorphous silica and largely crystalline hafnia", "design": {"dopant": "B", "codopant": "In", "share": 50}, "added_cations_1e14_per_cm2": {"B": 3.63, "In": 3.63}, "method": "Learned potentials made this structure. NEP89 quenched the two films, and PET-MAD relaxed them, and then, with every mass set to 25 u, melted the middle of the stack at 5000 K, held it at 3200 K for 4.5 ps, cooled it to 1400 K in 9 ps and then to 100 K, and relaxed it. r²SCAN at 500 eV (PAW, Γ point, dipole correction) then relaxed it for up to 12 steps, towards 0.12 eV/Å. Atoms tagged 0 stayed where the potentials put them, and those tagged 2 moved as one body. The undoped stacks' and crystalline oxides' values were calculated beforehand in the DFT code, with the same PAW files. A threshold shift is the vacuum step of a blank, which is the same stack with a layer of HfO₂, less this stack's.", "check_against_measurements": "This method missed its check: for six elements, differences between mean shifts were 0.32 V off, where 0.25 was allowed and predicting no change gives 0.44. That supports a large change's direction, and not its size. The other quantities are unchecked. No measured shift was compared for B. No measured shift was compared for In.", "limits": "There is no silicon channel, gate metal or fixed charge, and the layer was put at the interface by hand. The potentials have no explicit long-range electrostatics. PET-MAD's energies favour large dipoles more than r²SCAN's do, so it probably exaggerates differences between layers. The slab's free faces can set its gap. The melt's height is fixed by an assumed volume for each oxide, which the added thickness mostly repeats.", "note": "This is one small glass. Its step scatters from glass to glass by 0.6 to 1.2 V, depending on the layer, so only the mean of many is a prediction. A state's shares are as the DFT code divides it among the atoms, and another division would give other shares.", "zero_of_the_shifts": "The blank only adds HfO₂ to HfO₂, which should shift nothing, yet its vacuum step lies 0.26 ± 0.05 V from that of the stack with no layer, for an unknown cause. So the zero of these shifts is unsure by about that much, and those from the blank were mostly more negative than the measured ones. This layer's mean shift is negative from the blank and positive from the stack with no layer, so the calculation doesn't show which way it moves a threshold.", "threshold_shift_of_all_cells_V": {"mean": -0.071, "standard_error": 0.074, "cells": 126, "mean_from_the_stack_with_no_layer": 0.189}, "r2SCAN": {"vacuum_step_hafnia_less_silica_eV": -2.071, "slab_gap_eV": 3.357, "highest_filled_state_shares": {"O": 0.95, "Si": 0.0, "Hf": 0.0, "B": 0.0, "In": 0.04}, "lowest_empty_state_shares": {"O": 0.55, "Si": 0.02, "Hf": 0.12, "B": 0.01, "In": 0.31}, "threshold_shift_V": 0.23, "largest_force_left_eV_per_angstrom": 0.062, "dopants": {"B": {"effective_coordination_number": 3.19, "oxygen_bond_angstrom": 1.392, "share_of_its_oxygens_on_Si": 0.18, "share_of_its_oxygens_on_Hf": 0.73}, "In": {"effective_coordination_number": 4.24, "oxygen_bond_angstrom": 2.081, "share_of_its_oxygens_on_Si": 0.36, "share_of_its_oxygens_on_Hf": 0.5}}, "Si_O_Si_bridges": 44, "oxygens_on_one_Si": 8, "O_O_bonds": 0}, "structure_from_the_learned_potentials": {"cell_angstrom": [10.5, 10.5, 29.0], "elements": "O Si O Si O O Si Si O Si O Si O O O O Si O O O O Si Si O O O Si O O O O O Si O O O O Si O O O O Si O O Si Si Si O O O Si O O Si O O O O O O Si Si O O O O O Si Si Si Si O Hf O O Hf O O O Hf Hf O O O Hf O Hf O Hf O O Hf O O O O Hf O O O O O Hf Hf O O Hf Hf O O Hf Hf O Hf O O Hf O O O O O O O O Hf O Hf O Hf O O O O O O Hf O O O Hf Hf Hf B In B O O O O O In O In O O O B O B O O In", "tags": "00111000011111000101011110011001010101110110101111110011011000000000001111222222211212111121222212111111212122222222212111122221112212121111211111111111111111111111", "positions_angstrom": [[10.264, 2.8, 5.43], [2.263, 7.018, 6.975], [2.082, 4.255, 12.874], [7.855, 0.779, 13.384], [3.558, 7.209, 11.231], [3.798, 2.827, 8.22], [10.419, 5.594, 7.47], [8.931, 3.667, 5.939], [3.517, 6.931, 5.972], [3.806, 7.378, 12.84], [5.008, 1.496, 10.12], [3.699, 2.352, 9.766], [7.483, 3.606, 10.352], [5.777, 9.416, 10.711], [2.628, 7.058, 8.555], [5.298, 7.05, 7.795], [6.586, 6.3, 8.388], [1.799, 6.564, 17.614], [7.691, 7.498, 8.453], [8.759, 6.148, 10.42], [1.378, 5.684, 6.791], [1.587, 2.88, 13.804], [6.095, 9.255, 12.292], [0.327, 0.261, 10.901], [9.41, 2.198, 9.839], [4.754, 1.205, 6.278], [3.985, 2.627, 6.615], [7.395, 0.846, 10.102], [0.351, 6.439, 15.239], [5.816, 10.239, 8.249], [1.142, 0.468, 6.06], [2.566, 7.656, 13.83], [9.658, 3.0, 8.5], [4.823, 8.626, 13.01], [2.437, 2.69, 6.067], [0.903, 3.142, 10.884], [10.167, 6.987, 8.247], [7.461, 5.177, 10.817], [3.469, 3.701, 10.662], [6.407, 0.223, 12.878], [7.506, 3.908, 5.153], [1.406, 8.346, 10.506], [5.957, 0.231, 9.776], [3.308, 9.922, 7.37], [1.49, 1.606, 12.788], [5.055, 7.336, 6.208], [0.441, 9.491, 9.903], [9.026, 7.352, 9.347], [6.276, 5.787, 9.881], [8.333, 1.921, 12.316], [9.457, 8.8, 9.919], [2.028, 4.258, 11.22], [1.452, 8.335, 6.466], [1.031, 9.946, 8.467], [2.344, 7.085, 10.165], [2.518, 1.32, 10.185], [5.306, 8.948, 5.984], [1.636, 5.67, 10.577], [4.592, 6.044, 13.368], [5.923, 6.235, 5.343], [10.247, 4.506, 8.652], [1.723, 9.815, 7.045], [6.281, 4.722, 5.914], [6.855, 5.044, 7.403], [4.933, 3.802, 5.986], [8.547, 2.899, 7.322], [9.44, 5.187, 6.249], [0.447, 2.175, 7.915], [0.943, 2.064, 6.346], [4.836, 10.209, 6.943], [1.248, 1.555, 11.177], [8.083, 2.155, 10.732], [0.626, 5.425, 20.212], [0.424, 9.438, 18.256], [0.664, 6.443, 23.784], [0.659, 8.884, 23.846], [9.414, 2.496, 23.423], [2.41, 6.492, 21.825], [4.16, 6.441, 23.782], [2.411, 1.244, 21.841], [2.41, 7.738, 23.414], [2.227, 6.525, 19.645], [5.852, 4.327, 15.11], [9.41, 9.217, 22.032], [7.398, 8.274, 12.638], [5.913, 2.496, 23.423], [6.009, 8.164, 18.19], [5.962, 1.547, 19.565], [9.267, 8.198, 18.135], [4.247, 9.382, 18.42], [5.908, 6.496, 21.824], [8.514, 3.431, 16.74], [0.663, 5.079, 22.307], [2.411, 3.962, 22.026], [7.662, 8.884, 23.847], [0.662, 3.641, 23.842], [7.572, 0.15, 20.178], [9.411, 7.74, 23.416], [7.844, 2.676, 19.727], [3.984, 7.741, 19.624], [7.678, 7.888, 20.044], [6.054, 5.553, 18.11], [3.721, 8.406, 16.722], [9.478, 6.675, 19.609], [4.161, 10.331, 22.323], [8.882, 10.004, 13.368], [9.414, 6.492, 21.828], [10.088, 4.491, 16.007], [7.662, 10.332, 22.326], [5.913, 3.967, 22.028], [7.662, 1.199, 23.8], [2.412, 2.494, 23.424], [0.661, 10.331, 22.324], [9.415, 3.962, 22.024], [7.665, 5.078, 22.305], [0.665, 1.197, 23.8], [4.159, 8.883, 23.844], [9.536, 1.533, 19.774], [4.162, 1.197, 23.799], [4.241, 0.233, 20.133], [4.322, 5.11, 20.217], [6.565, 7.449, 15.366], [0.714, 2.481, 19.359], [5.912, 9.221, 22.036], [7.665, 3.641, 23.838], [5.912, 1.248, 21.841], [5.91, 7.739, 23.414], [2.408, 10.42, 18.322], [7.657, 9.336, 18.623], [9.316, 0.252, 18.225], [4.161, 5.078, 22.307], [2.41, 9.217, 22.032], [7.647, 5.377, 20.167], [9.412, 1.243, 21.842], [0.617, 0.085, 20.21], [7.66, 6.444, 23.778], [3.01, 4.794, 18.446], [2.302, 1.35, 19.743], [9.267, 5.418, 18.063], [5.928, 0.118, 18.152], [4.161, 3.64, 23.84], [7.604, 4.238, 18.404], [2.018, 7.646, 15.754], [5.973, 6.752, 19.741], [2.326, 5.242, 17.178], [3.884, 4.436, 14.452], [9.676, 6.676, 14.553], [9.461, 7.769, 13.773], [0.792, 7.931, 19.622], [6.122, 2.768, 17.895], [7.245, 5.094, 12.356], [3.933, 2.796, 19.535], [6.78, 6.022, 14.004], [0.215, 3.268, 14.544], [5.17, 6.781, 16.578], [3.323, 5.674, 16.111], [2.897, 2.712, 14.732], [1.372, 4.344, 16.776], [8.577, 8.682, 13.27], [7.712, 1.282, 14.881], [3.809, 4.151, 19.345], [8.796, 5.648, 14.764], [0.932, 9.101, 16.406], [6.74, 2.666, 15.882]]}, "structure_after_r2SCAN": {"cell_angstrom": [10.5, 10.5, 29.0], "elements": "O Si O Si O O Si Si O Si O Si O O O O Si O O O O Si Si O O O Si O O O O O Si O O O O Si O O O O Si O O Si Si Si O O O Si O O Si O O O O O O Si Si O O O O O Si Si Si Si O Hf O O Hf O O O Hf Hf O O O Hf O Hf O Hf O O Hf O O O O Hf O O O O O Hf Hf O O Hf Hf O O Hf Hf O Hf O O Hf O O O O O O O O Hf O Hf O Hf O O O O O O Hf O O O Hf Hf Hf B In B O O O O O In O In O O O B O B O O In", "tags": "00111000011111000101011110011001010101110110101111110011011000000000001111222222211212111121222212111111212122222222212111122221112212121111211111111111111111111111", "positions_angstrom": [[10.264, 2.8, 5.43], [2.263, 7.018, 6.975], [2.204, 4.304, 12.868], [7.87, 0.92, 13.411], [3.627, 7.297, 11.175], [3.798, 2.827, 8.22], [10.419, 5.594, 7.47], [8.931, 3.667, 5.939], [3.517, 6.931, 5.972], [3.906, 7.464, 12.771], [5.092, 1.554, 10.106], [3.758, 2.373, 9.769], [7.498, 3.64, 10.304], [5.846, 9.481, 10.703], [2.628, 7.058, 8.555], [5.298, 7.05, 7.795], [6.586, 6.3, 8.388], [1.964, 6.938, 17.516], [7.691, 7.498, 8.453], [8.774, 6.18, 10.419], [1.378, 5.684, 6.791], [1.732, 2.966, 13.826], [6.198, 9.351, 12.271], [0.404, 0.282, 10.931], [9.463, 2.241, 9.873], [4.754, 1.205, 6.278], [3.985, 2.627, 6.615], [7.463, 0.878, 10.08], [0.499, 6.718, 15.198], [5.816, 10.239, 8.249], [1.142, 0.468, 6.06], [2.674, 7.822, 13.746], [9.658, 3.0, 8.5], [4.955, 8.673, 12.983], [2.437, 2.69, 6.067], [0.988, 3.152, 10.914], [10.167, 6.987, 8.247], [7.486, 5.199, 10.8], [3.539, 3.734, 10.644], [6.447, 0.314, 12.898], [7.506, 3.908, 5.153], [1.418, 8.358, 10.514], [6.017, 0.277, 9.749], [3.308, 9.922, 7.37], [1.584, 1.662, 12.846], [5.055, 7.336, 6.208], [0.464, 9.514, 9.915], [9.033, 7.38, 9.338], [6.282, 5.81, 9.891], [8.331, 2.034, 12.316], [9.477, 8.827, 9.914], [2.108, 4.281, 11.22], [1.452, 8.335, 6.466], [1.031, 9.946, 8.467], [2.374, 7.115, 10.16], [2.612, 1.324, 10.249], [5.306, 8.948, 5.984], [1.701, 5.699, 10.607], [4.682, 6.135, 13.309], [5.923, 6.235, 5.343], [10.247, 4.506, 8.652], [1.723, 9.815, 7.045], [6.281, 4.722, 5.914], [6.855, 5.044, 7.403], [4.933, 3.802, 5.986], [8.547, 2.899, 7.322], [9.44, 5.187, 6.249], [0.447, 2.175, 7.915], [0.943, 2.064, 6.346], [4.836, 10.209, 6.943], [1.335, 1.571, 11.228], [8.109, 2.205, 10.721], [0.84, 5.937, 20.114], [0.649, 9.921, 18.116], [0.883, 6.972, 23.68], [0.878, 9.414, 23.742], [9.632, 3.026, 23.319], [2.628, 7.021, 21.722], [4.378, 6.971, 23.679], [2.63, 1.774, 21.738], [2.629, 8.267, 23.311], [2.458, 6.995, 19.532], [5.996, 4.544, 15.104], [9.629, 9.746, 21.928], [7.546, 8.417, 12.559], [6.132, 3.026, 23.319], [6.228, 8.642, 18.053], [6.167, 2.006, 19.492], [9.49, 8.672, 18.037], [4.452, 9.85, 18.262], [6.126, 7.025, 21.721], [8.7, 3.756, 16.73], [0.882, 5.608, 22.203], [2.63, 4.492, 21.922], [7.88, 9.414, 23.744], [0.88, 4.17, 23.738], [7.789, 0.64, 20.07], [9.629, 8.27, 23.312], [8.071, 3.169, 19.658], [4.199, 8.236, 19.499], [7.89, 8.389, 19.928], [6.241, 6.028, 18.026], [3.886, 8.772, 16.626], [9.698, 7.148, 19.473], [4.38, 10.86, 22.22], [8.928, 10.177, 13.412], [9.632, 7.022, 21.725], [10.288, 4.759, 15.931], [7.881, 10.862, 22.222], [6.131, 4.496, 21.924], [7.881, 1.728, 23.696], [2.63, 3.024, 23.32], [0.88, 10.86, 22.22], [9.634, 4.492, 21.92], [7.883, 5.608, 22.201], [0.883, 1.727, 23.696], [4.378, 9.412, 23.74], [9.757, 2.024, 19.659], [4.381, 1.726, 23.695], [4.453, 0.7, 20.024], [4.531, 5.621, 20.119], [6.763, 7.673, 15.219], [0.936, 2.972, 19.268], [6.131, 9.75, 21.932], [7.883, 4.171, 23.734], [6.13, 1.778, 21.738], [6.129, 8.268, 23.311], [2.622, 10.896, 18.196], [7.877, 9.817, 18.51], [9.542, 0.735, 18.119], [4.38, 5.608, 22.203], [2.629, 9.747, 21.929], [7.856, 5.883, 20.065], [9.631, 1.773, 21.739], [0.84, 0.582, 20.106], [7.878, 6.974, 23.674], [3.21, 5.223, 18.376], [2.518, 1.829, 19.631], [9.454, 5.856, 17.965], [6.13, 0.603, 18.037], [4.379, 4.169, 23.736], [7.788, 4.71, 18.328], [2.154, 7.97, 15.662], [6.182, 7.258, 19.624], [2.508, 5.618, 17.103], [4.004, 4.595, 14.496], [9.839, 6.898, 14.465], [9.628, 7.979, 13.679], [1.053, 8.422, 19.459], [6.285, 3.248, 17.879], [7.294, 5.09, 12.347], [4.15, 3.278, 19.509], [6.917, 6.168, 13.926], [0.375, 3.414, 14.58], [5.328, 7.177, 16.461], [3.501, 6.01, 16.031], [3.042, 2.842, 14.763], [1.574, 4.689, 16.714], [8.691, 8.857, 13.22], [7.723, 1.435, 14.908], [4.02, 4.622, 19.285], [8.983, 5.844, 14.646], [1.132, 9.479, 16.29], [6.934, 2.935, 15.9]]}, "run_times": ["melt and quench of 2 cells with the learned potential PET-MAD, 64 runs (164 atoms): 2,041 to 6,182 s each on 4 vCPUs (AMD EPYC, Intel Xeon).", "r²SCAN relaxation, 128 runs (164 atoms): 115 to 1,090 s each on 16 vCPUs (AMD EPYC, Intel Xeon).", "HSE06 single point, 4 runs (164 atoms): 442 to 849 s each on 16 vCPUs (AMD EPYC, Intel Xeon)."]}